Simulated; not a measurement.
{"formula": "BaMgO2", "space_group": "P4/nmm", "property": "point defect", "of": {"defect": "Mg vacancy"}, "method": {"name": "r²SCAN supercell at one k-point, searched from several starting structures in PBEsol, corrected for its size, and set against HSE06's band edges", "program": "VASP 6.6.1, with our DFT code for the band edges and the permittivity, and pydefect 0.10.1 for the correction", "known_error": "This sort of defect wasn't checked systematically, but donors' levels deeper than 0.1 eV were 0.4 eV from measured ones on average, and anion vacancies' 0.6 eV, and localised holes were up to 0.8 eV too deep; formation energies were 0.5 eV off for Schottky and Frenkel pairs, nearly all in halides, and a like calculation of neutral oxygen vacancies was 0.8 eV off."}, "notes": ["Charges from +4 to −2 were calculated, in a supercell of 64 atoms whose images lie 11.1 Å apart. There, at one mean-value k-point, away from Γ, VASP relaxed 39 defect structures with PBEsol, and then, with r²SCAN, the best at each charge that the defect held. A relaxation stops, often at its first step in the second functional, once it is predicted to gain under 4 meV more in the first or 8 meV in the second, and that gain is counted. One that runs out of steps may have up to 50 meV left. The size correction (after Kumagai and Oba) uses a static permittivity of 19.3 to 19.4 by axis.", "At a charge of 0 or above, the vacancy's holes can bond the anions around it in many ways. So further starting structures brought those anions together, or moved one towards the empty site. The most promising new structures, if any, were also relaxed in r²SCAN, and count where it finds them clearly lower. A still lower one isn't ruled out.", "The remaining notes are on the crystal's structure and ground state.", "The gap in r²SCAN is typically 20 to 30% too narrow, by our tests."], "caution": "Some of these results are doubtful; see the notes after them.", "structure": {"origin_choice": 2, "cell": {"a": 3.935, "c": 7.799}, "sites": [["Ba", "2c", 0.25, 0.25, 0.3227], ["Mg", "2c", 0.25, 0.25, 0.921], ["O", "2a", 0.75, 0.25, 0], ["O", "2c", 0.25, 0.25, 0.6609]], "relaxed_in": "r²SCAN", "starting_structure": "a calculated one from the Alexandria database"}, "values": {"host_band_gap_eV": 4.19, "stable_charges": null, "transition_levels": [{"charges": "+1/0", "above_valence_band_eV": null, "below_conduction_band_eV": null}, {"charges": "0/-1", "above_valence_band_eV": null, "below_conduction_band_eV": null}, {"charges": "-1/-2", "above_valence_band_eV": 1.59, "below_conduction_band_eV": 2.6, "kind": "hole localised at the defect"}], "formation_energy_with_fermi_level_at_valence_band_top_eV": {"+1": 2.72, "0": null, "-1": 3.67, "-2": 5.26}, "formation_energy_with_fermi_level_in_mid_gap_eV": 1.07, "growth_for_these_energies": {"favours_the_defect": "most", "chemical_potentials_from_elements_at_0_K_eV": {"Mg": -4.85}, "in_equilibrium_with": ["the phases into which the crystal would decompose, in its place", "O₂ gas at 1000 K and 1 bar", "solid MgO from the Materials Project"]}, "opposite_growth": {"chemical_potentials_from_elements_at_0_K_eV": {"Mg": -0.49}, "in_equilibrium_with": ["the phases into which the crystal would decompose, in its place", "solid BaO from the Materials Project", "solid MgO from the Materials Project", "solid Ba₂O from our own calculations"], "adds_to_formation_energy_eV": 4.36}, "unpaired_electrons": {"+1": 1, "0": 0, "-1": 1, "-2": 0}, "capture_of_a_carrier": {"charge_before": -1, "captures": "electron", "zero_phonon_line_eV": 2.6, "relaxation_energy_eV": 0.88, "mean_phonon_energy_meV": 55, "huang_rhys_factor": 16.2, "classical_barrier_to_nonradiative_capture_eV": 0.84, "emission_peak_if_radiative_eV": 1.72, "emission_width_at_300_K_eV": 0.58}}, "ground_state": {"method": "r²SCAN", "program": "our DFT code", "energy_above_hull_meV_per_atom": 35, "magnetic_order": "none"}, "notes_on_the_results": {"notes": ["Aligned by the mean electrostatic potential, HSE06's valence-band top lies 0.80 eV below r²SCAN's, and its conduction-band bottom 0.25 eV above r²SCAN's, whose gap is 3.14 eV with the supercell's settings. Unless it is said below, a deep level stays put while those edges move, so its depth changes by that edge's shift.", "The charges' crossing (+1/−2) lies 0.85 eV above the valence-band top. At the level (−1/−2) the hole is localised on a pair of O that were 2.71 Å apart. Its energy is taken from the orbital that it empties, in the distorted cell with that orbital filled, since r²SCAN would spread it out, and moves with the valence-band top from r²SCAN to HSE06.", "At a charge of −2, its 5 nearest O (at first 2.03 to 2.06 Å away) move about 0.25 Å outwards. At a charge of +1, with one unpaired electron and 62% of the atoms' spin on two O, one O atom nearby moves 1.8 Å, and then has 1 O at 1.41 Å. At a charge of −1 the defect has the localised hole. It is shared by two O, which close from 2.71 to 2.57 Å and hold 48% and 22% of its orbital.", "At a charge of 0 it or the atoms near it can rearrange, but the best such structure that was found misses being stable by 0.32 eV where it comes nearest: one O atom nearby moves 1.5 Å, and then has 1 O at 1.52 Å.", "These energies put the crystal 35 meV per atom above its competing phases of other formulas, so it is taken as level with them, which narrows the chemical potentials' range or fixes them.", "At a charge of −1 the defect can capture an electron from the conduction-band bottom, which frees 2.60 eV. The atoms then move, by 2.4 amu^½ Å in mass-weighted distance, and give 0.88 eV to phonons, so the emission peaks at 1.72 eV. Of that relaxation, 0.36 eV is the correction for the cell's size, mostly for the ions' polarisation beyond it. The motion and its forces are only those within the cell. By the forces that set off that motion, the phonons' mean energy is 55 meV, and so the Huang–Rhys factor is 16. That makes the band 0.52 eV wide at half its height in the cold, and 0.58 eV at 300 K. The two states' parabolas cross 0.84 eV up, which is the classical barrier to capture without light. Any error in HSE06's gap passes into these energies. Stiff modes rule the phonons' mean energy, so the Huang–Rhys factor is a lower bound. In our tests in GaN, this method's emission peaks were 0.15 to 0.9 eV too low.", "These further numbers aren't settled. A state at a charge of +2 isn't counted, since this method can't put a further, loosely held hole on the same footing as the trapped first one. If it is counted, then by r²SCAN's own states, at +3, +2, +1, 0, −1 and −2, without the trapped one, (+2/0) lies 0.84 eV above the valence-band top.", "The closed shell at a charge of 0 came out unstable beside a stable open one, from whose structure it wasn't started. So a lower form or spin of it may have been missed, and its energy and levels aren't settled. By this method a hole also traps itself in the perfect crystal, by 0.67 eV, so no more than the rest of its depth binds it to the defect.", "These numbers aren't settled, and are only for information. The charges that came out stable are +1, −1 and −2. With the Fermi level at the valence-band top, the formation energy came out at 3.51 eV at a charge of 0. Counted from the valence-band top, the runs put the level (+1/−1) at 0.48 eV.", "O₂ is taken as no richer than at 1000 K and 1 bar, and all else is at 0 K. With the Fermi level less than 1.56 eV below the conduction-band bottom its energy is below zero, so it would form until it had pushed the Fermi level back.", "Only the nearest neighbours are listed, so longer bonds may be left out. HSE06 often makes so wide a gap too narrow, by a few tenths of an eV or, in the widest, by over 2 eV, so levels may lie further from one edge or both than is given, and one just inside the true gap may be missed. The edges' error also passes into the formation energies of charged states, and of those with a shallow or localised carrier."]}, "run_times": {"this_property": ["Our DFT code, r²SCAN single point (8 atoms, 64 k-points): 3 s on 4 vCPUs (AMD EPYC).", "Our DFT code, HSE06 single point with band energies (8 atoms, 75 k-points, bands at 3 k-points): 34 s on 16 vCPUs (Intel Xeon).", "Our DFT code, r²SCAN single point with band energies (8 atoms, 144 k-points, bands at 4 k-points): 4 s on 4 vCPUs (AMD EPYC).", "Our DFT code, r²SCAN DFPT Γ-point phonons, permittivity and Born charges with their ground state (8 atoms, 64 k-points, further k-points of its own for the field's response): 36 s on 4 vCPUs (AMD EPYC).", "pydefect, finite-size charge corrections, 46 runs: 1 to 4 s each on 4 vCPUs, summing to 1.7 min.", "Its runs, timed or not, include those on the perfect crystal, and any on an element, but not those behind its hull of competing phases."]}}